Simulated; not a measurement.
{"formula": "Mg2FeIrAs2", "space_group": "P-1", "property": "magnetic ground state among collinear orders", "method": {"name": "r²SCAN", "program": "dft", "known_error": "On metals of V to Ni other than oxides and halides in our tests, it told rightly whether a magnet has a net moment or is an antiferromagnet in 82 of 96, made strong magnets' net moments 14% too large on average, and gave moments to 13 of 22 that have no magnetic order. Its competing phases and elements may have used any of our builds. Put on one zero, their energies agreed within 0.13 meV per atom in nine of ten, but about one magnetic run in fifty ended in another state."}, "notes": ["The moments are spins alone, and a site's is that within a sphere whose radius is about 0.4 of its atom's shortest bond.", "The values with spin–orbit coupling rest on a further run, with no atom moved and the spins started along c. All the others leave it out.", "r²SCAN puts the magnetic metals Cr, Fe and Co too low in energy beside many of their compounds, so one that has been made can seem unstable, most of all where that element is among its competing phases.", "Plain r²SCAN's moments in the antiferromagnetic metals that we tested were about right where the measured ones are large, but 1 to 2 μB too high where those are about 2 μB or less. Plain r²SCAN also gives moments, small or large, to many metals that have no magnetic order."], "caution": "Some of these results are doubtful; see the notes after them.", "structure": {"cell": {"a": 5.676, "b": 5.68, "c": 7.37, "alpha": 111.66, "beta": 112.25, "gamma": 90.9}, "sites": [["Mg", "2i", 0.1533, 0.3896, 0.3255], ["Mg", "2i", 0.3372, 0.0752, 0.6891], ["Fe", "2i", 0.2219, 0.5022, 0.0029], ["Ir", "2i", 0.2606, 0.0207, 0.0266], ["As", "2i", 0.1297, 0.8654, 0.2621], ["As", "2i", 0.3732, 0.5988, 0.7581]], "relaxed_in": "r²SCAN", "starting_structure": "a calculated one from the Alexandria database"}, "values": {"magnetic_order": "antiferromagnetic", "kind_of_order_is_decided_in_this_method": true, "net_moment_μB_per_formula_unit": 0.0, "site_moments_μB": {"Fe": [2.77, -2.77], "Ir": [0.05, -0.05]}, "with_spin_orbit": {"sizes_of_spin_moments_μB": {"Fe": 2.77}}, "without_it_on_the_same_k_points": {"sizes_of_spin_moments_μB": {"Fe": 2.77}}, "list_of_orders": [{"order": "parallel spins", "energy_meV_per_magnetic_atom": 0}, {"order": "spins opposed in none of the Fe–Fe pairs at 2.83 Å, none at 5.83 Å and all at 6.75 Å", "energy_meV_per_magnetic_atom": 2.6}, {"order": "spins opposed in none of the Fe–Fe pairs at 2.83 Å, half at 5.83 Å and 1/4 at 6.75 Å", "energy_meV_per_magnetic_atom": 27}, {"order": "spins opposed in none of the Fe–Fe pairs at 2.83 Å, all at 5.83 Å and half at 6.75 Å", "energy_meV_per_magnetic_atom": 57}, {"order": "spins opposed in all of the Fe–Fe pairs at 2.83 Å, all at 5.83 Å and half at 6.75 Å", "energy_meV_per_magnetic_atom": 65}, {"order": "the ground state's order (spins opposed in half of the Fe–Fe pairs at 2.83 Å, all at 5.83 Å and half at 6.75 Å)", "energy_meV_per_magnetic_atom": 85}]}, "ground_state": {"method": "r²SCAN", "program": "dft", "energy_above_hull_meV_per_atom": 216}, "notes_on_the_results": {"notes": ["By their coarse meshes of k-points, the list's energies can be several meV off.", "The crystal's relaxation began in space group Ibam with 12 atoms in the primitive cell, and didn't keep that symmetry.", "Spins are parallel out to 2.50 Å, and opposed in all of the Fe–Fe pairs at 3.17 Å. The spins form (1 −1 0) layers 1.8 to 2.3 Å apart, two up and two down.", "This is the lowest state found from ten collinear starts. The list's distances and energies, per Fe, are from rougher runs with fewer k-points, on the structure relaxed from parallel spins. With the two compared states relaxed and with the full k-points, this state lies 11.1 meV per Fe below parallel spins. The list leaves out further states, from +72 up.", "This order ends lower than in the list, after a relaxation that strains the crystal by up to 2.8% and shifts atoms by up to 0.17 Å."]}}